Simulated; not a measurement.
{"formula": "Sr2H2IBr", "space_group": "P4mm", "property": "band gap", "method": {"name": "HSE06, without phonons or spin–orbit coupling, but for the values that name the coupling", "program": "dft"}, "notes": ["The change that spin–orbit coupling makes to the gap is from HSE06 made self-consistent with it."], "caution": "The crystal's structure or ground state is in some doubt; see the notes after the results.", "structure": {"cell": {"a": 4.247, "c": 7.851}, "sites": [["Sr", "1a", 0, 0, 0], ["Sr", "1b", 0.5, 0.5, 0.3384], ["H", "2c", 0.5, 0, 0.1786], ["I", "1a", 0, 0, 0.5397], ["Br", "1b", 0.5, 0.5, 0.8645]], "relaxed_in": "r²SCAN+rVV10", "starting_structure": "a calculated one, made by putting other elements into a structure from the Materials Project or the Crystallography Open Database and relaxing it with the learned potential PET-OMat"}, "values": {"band_gap_eV": 4.45, "gap_type": "indirect", "valence_top_at": "Z", "conduction_bottom_at": "M", "least_direct_gap_eV": 4.53, "least_direct_gap_at": "Z", "band_gap_with_spin_orbit_eV": 4.34, "least_direct_gap_with_spin_orbit_eV": 4.41}, "ground_state": {"method": "r²SCAN+rVV10", "program": "dft", "energy_above_hull_meV_per_atom": 6, "band_gap_eV": 3.96, "band_gap_with_spin_orbit_eV": 3.86, "magnetic_order": "none"}, "notes_on_the_results": {"notes": ["The remaining notes are on the crystal's structure and ground state.", "The crystal's strongest bonds, judged by their lengths, formed layers before its relaxation, and now form a three-dimensional network."], "on_the_method": {"known_error": "In our tests on ten ionic halides to which it gave 4 to 6 eV, HSE06 was 1.1 to 2.6 eV narrower than the measured band gap."}}, "run_times": {"this_property": ["HSE06 single point with band energies (6 atoms, 75 k-points, bands at 4 k-points): 13 s on 16 vCPUs (Intel Xeon).", "HSE06 single point (6 atoms, 32 k-points): 12 s on 16 vCPUs (AMD EPYC).", "HSE06+SOC single point (6 atoms, 32 k-points): 50 s on 16 vCPUs (AMD EPYC).", "Together these used 20 vCPU-minutes."]}}